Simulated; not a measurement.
{"formula": "Cu4MnS5", "space_group": "I-4", "property": "band gap", "method": {"name": "HSE06, without phonons or spin–orbit coupling", "program": "dft", "known_error": "In our tests HSE06 left no gap in two magnets that are measured to have one of about 1 eV or more."}, "notes": ["The calculation keeps the crystal's symmetry, so it could miss a gap that needs orbitals or charges to order, or atoms to pair.", "The remaining notes are on the crystal's structure and ground state.", "Without a U, r²SCAN can turn an insulating sulfide or selenide with moments into a metal, as r²SCAN did GaV₄S₈ in our tests, though most such metals had no gap in HSE06 either.", "r²SCAN can give a metal moments that are too large, or that the real one lacks, and can choose the wrong order."], "caution": "The crystal's structure or ground state is in some doubt; see the notes after the results.", "structure": {"cell": {"a": 8.217, "c": 5.251}, "sites": [["Cu", "8g", 0.0988, 0.3023, 0.4975], ["Mn", "2a", 0, 0, 0], ["S", "2c", 0, 0.5, 0.25], ["S", "8g", 0.1011, 0.7983, 0.7483]], "relaxed_in": "r²SCAN", "starting_structure": "a guess, made by putting other elements into another crystal's structure, and relaxing or resizing it with learned potentials"}, "values": {"band_gap_eV": 0.0}, "ground_state": {"method": "r²SCAN", "program": "dft", "energy_above_hull_meV_per_atom": 21, "band_gap_eV": 0.0, "magnetic_order": "antiferromagnetic"}, "notes_on_the_results": {"notes": ["The remaining notes are on the crystal's structure and ground state.", "In its magnetic order, a distortion strains the crystal by up to 0.5% and shifts atoms by up to 0.02 Å, which is averaged out in the structure that is given."]}, "run_times": {"this_property": ["HSE06 single point with band energies (20 atoms, 50 k-points, bands at 12 k-points, spin-polarised): 3.4 min on 16 vCPUs (AMD EPYC).", "HSE06 single point with band energies (20 atoms, 50 k-points, bands at 12 k-points, spin-polarised): 1.8 min on 32 vCPUs (AMD EPYC).", "PBEsol+U single point, 2 runs (20 atoms, 9 k-points, spin-polarised): 6 to 8 s each on 4 vCPUs (AMD EPYC).", "PBEsol+U search for the lowest filling of the orbitals (20 atoms, 9 k-points, spin-polarised, light settings): 23 s on 4 vCPUs (AMD EPYC).", "Together these used 1.9 vCPU-hours."]}}